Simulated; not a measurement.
{"formula": "Y3SnSe2", "space_group": "Immm", "property": "Bader charges", "method": {"name": "r²SCAN+rVV10, with Bader's analysis of the density", "program": "our DFT code", "known_error": "In our tests on over 100 crystals, our DFT code's and VASP's mean charges of an element differed by 0.01 e in the median, and by about 0.3 e at most, in perchlorates, where our DFT code's match a calculation with all the electrons."}, "notes": ["A Bader charge is not an oxidation state: in a salt it's usually smaller, and in an alloy it also counts how the atoms share the space.", "Our own script averages the atoms' charges, and gives any maximum of the density on a bond between two like atoms of a non-metal or metalloid to those atoms.", "Electrons between the atoms, as in an electride, count as an atom's unless the density has a maximum there.", "The values leave out spin–orbit coupling."], "values": {"mean_charges_e": {"Y": 1.71, "Sn": -2.01, "Se": -1.57}, "mean_basin_volumes_Å3": {"Y": 16.5, "Sn": 40.0, "Se": 32.9}}, "structure": {"cell": {"a": 4.195, "b": 5.914, "c": 12.518}, "sites": [["Y", "2a", 0, 0, 0], ["Y", "4i", 0, 0, 0.33], ["Sn", "2d", 0.5, 0, 0.5], ["Se", "4j", 0.5, 0, 0.1659]], "relaxed_in": "r²SCAN+rVV10", "starting_structure": "a calculated one from the Alexandria database"}, "ground_state": {"method": "r²SCAN+rVV10", "program": "our DFT code", "energy_above_hull_meV_per_atom": 0, "magnetic_order": "none"}, "run_times": {"this_property": ["Our DFT code, r²SCAN+rVV10 single point with Bader charges (6 atoms, 560 k-points): 23 s on 4 vCPUs (AMD EPYC)."]}}